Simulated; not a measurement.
{"formula": "MgZn2N2", "space_group": "P-3m1", "property": "dielectric response", "method": {"name": "r²SCAN perturbation theory, at 0 K", "program": "dft", "known_error": "In our tests against measurements, in r²SCAN, electronic permittivities of main-group and closed-shell compounds were typically 4% too high (65 crystals), and static ones from 20 to 40 were 16% off (20, mostly measured at room temperature)."}, "notes": ["In our tests on crystals that have gaps under 1.5 eV and no Pb or Bi, the electronic permittivity was up to 40% off.", "The indices and the reflectance, at normal incidence, hold well below the gap and above the vibrations, and the polarisability is by Clausius and Mossotti's relation. A single permittivity is a mean over directions, and the single index and the reflectance follow from the mean electronic permittivity. The principal indices are listed lowest first, and the birefringence is their spread.", "Tensors have x along a and y in the plane of a and b, and a Born tensor is that of the atom at its site's listed position, with a row for each direction of the field.", "The listed frequencies are harmonic, at Γ and transverse, with each degenerate set given once. Stability away from Γ wasn't calculated."], "values": {"static_permittivity": 31.5, "electronic_permittivity": 7.22, "ionic_permittivity": 24.3, "refractive_index": 2.69, "principal_refractive_indices": [2.65, 2.65, 2.759], "birefringence": 0.109, "reflectance_below_the_gap": 0.209, "electronic_polarisability_Å3_per_formula_unit": 8.75, "static_permittivity_tensor": [[17.9, 0, 0], [0, 17.9, 0], [0, 0, 58.7]], "electronic_permittivity_tensor": [[7.02, 0, 0], [0, 7.02, 0], [0, 0, 7.61]], "born_charges_e": [{"site": "Mg", "mean": 2.39, "tensor": [[2.14, 0, 0], [0, 2.14, 0], [0, 0, 2.89]]}, {"site": "Zn", "mean": 1.82, "tensor": [[1.94, 0, 0], [0, 1.94, 0], [0, 0, 1.58]]}, {"site": "N", "mean": -3.02, "tensor": [[-3.01, 0, 0], [0, -3.01, 0], [0, 0, -3.03]]}], "infrared_active_frequencies_cm-1": [170, 200, 370, 419], "permittivity_that_each_adds": [16.8, 2.23, 0.27, 5.0], "other_optical_frequencies_cm-1": [146, 190, 445, 448], "highest_polar_longitudinal_frequency_cm-1": 611}, "structure": {"cell": {"a": 3.309, "c": 5.728}, "sites": [["Mg", "1a", 0, 0, 0], ["Zn", "2d", "1/3", "2/3", 0.3478], ["N", "2d", "1/3", "2/3", 0.7664]], "relaxed_in": "r²SCAN", "starting_structure": "a calculated one from the Alexandria database"}, "ground_state": {"method": "r²SCAN", "program": "dft", "energy_above_hull_meV_per_atom": 30, "magnetic_order": "none"}, "notes_on_the_results": {"notes": ["Of the 24.3 that the ions add to the mean permittivity, 16.8 comes from the vibration at 170 cm⁻¹ (kinetic energy 84% N and 11% Zn), 5.00 from that at 419 cm⁻¹ (84% N and 16% Zn) and 2.23 from that at 200 cm⁻¹ (86% Mg and 13% Zn). The polar vibrations' mean frequency, weighted by what each adds and taken over inverse squares, is 191 cm⁻¹.", "The lowest optical vibration's kinetic energy is 88% Zn and 12% N, and the highest one's 88% N and 12% Zn.", "The structure's symmetry forbids piezoelectricity.", "The remaining notes are on the crystal's structure and ground state.", "At its size, the gap in r²SCAN is typically 20 to 40% too narrow, by our tests, and can be under half the real one."]}, "run_times": {"this_property": ["r²SCAN DFPT Γ-point phonons, permittivity and Born charges with their ground state (5 atoms, 847 k-points, 4,000-point k-mesh for the field's response in a reduced basis): 4.0 min on 16 vCPUs (AMD EPYC)."]}}